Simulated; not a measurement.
{"formula": "TlCuZrSe2S", "space_group": "Cmcm", "property": "effective masses", "method": {"name": "r²SCAN without spin–orbit coupling or phonons, as the bare bands' conductivity masses, averaged over each edge's carriers at 300 K", "program": "The DFT code and BoltzTraP2 26.3.1"}, "notes": ["A carrier's mass is the harmonic mean over directions.", "The distance to the next band is the least at one k-point, among the states within 0.1 eV of the edge.", "Spin–orbit coupling on its heavy atoms can change the masses markedly.", "Values are capped at 50 mₑ. A heavier mass is only rough, and the interpolation's noise can make it far too light.", "The remaining notes are on the crystal's structure and ground state.", "r²SCAN puts Cu's and Ag's filled d levels too high, so such a compound's gap is typically 0.6 to 1.1 eV too narrow, and can close."], "caution": "Some of these results are doubtful; see the notes after them.", "structure": {"cell": {"a": 3.831, "b": 14.535, "c": 9.926}, "sites": [["Tl", "4c", 0, 0.2625, 0.25], ["Cu", "4c", 0, 0.5342, 0.25], ["Zr", "4a", 0, 0, 0], ["Se", "8f", 0, 0.372, 0.5496], ["S", "4c", 0, 0.9439, 0.25]], "relaxed_in": "r²SCAN", "starting_structure": "a calculated one from the Open Quantum Materials Database"}, "values": {"electron_mass_mₑ": 0.63, "electron_masses_by_direction_mₑ": {"along a": 0.27, "along c": 1.8, "along b": 2.1}, "electron_density_of_states_mass_mₑ": 0.87, "effective_density_of_conduction_states_at_300_K_per_cm3": 2e+19, "conduction_bottom_at": "Γ", "distance_to_the_next_conduction_band_eV": 0.04, "hole_mass_mₑ": 0.61, "hole_masses_by_direction_mₑ": {"along a": 0.26, "along c": 0.93, "along b": "over 50"}, "hole_density_of_states_mass_mₑ": 1.7, "effective_density_of_valence_states_at_300_K_per_cm3": 5.7e+19, "valence_top_at": "Γ", "distance_to_the_next_valence_band_eV": 0.17}, "ground_state": {"method": "r²SCAN", "program": "dft", "energy_above_hull_meV_per_atom": 0, "magnetic_order": "none"}, "notes_on_the_results": {"notes": ["Holes, whose edge lies at Γ: 0.26 mₑ along a, 0.93 along c and 150 along b, with a harmonic mean of 0.61. Their density-of-states mass, with all bands and valleys, is 1.72 mₑ. At the edge's own wavevector, the next band lies 0.25 eV lower. Among the states within 0.1 eV of the edge, that vertical distance falls to about 0.17 eV.", "The gap of these bands, 0.67 eV, is well under HSE06's with spin–orbit coupling, 1.20, so a light band's mass is probably too light."], "on_the_method": {"known_error": "These bands' gap is far from HSE06's, which our tests don't cover, and a light band's mass can then be off by a factor of two or more."}}, "run_times": {"this_property": ["r²SCAN single point with band energies, 5 runs (12 atoms, 96 k-points): from 10 s (bands at 152 k-points) to 49 s (bands at 320 k-points) on 16 vCPUs, summing to 1.9 min.", "r²SCAN single point with band energies (12 atoms, 96 k-points, bands at 1 k-point): 16 s on 4 vCPUs (Intel Xeon).", "BoltzTraP2, band interpolation and Boltzmann transport (12 atoms, 6 bands, 433 irreducible k-points): 7 s on 4 vCPUs (Intel Xeon).", "Together these used 32 vCPU-minutes."]}}